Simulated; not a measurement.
{"material": "Pd3Bi2S2", "space_group": "C2/m (12)", "method": "Plane-wave PAW DFT in our DFT code, on a perfect, fully ordered crystal, which may really be disordered, or stable only at another pressure or temperature. The main method, r²SCAN, relaxed it at 0 K within its space group, and searched its primitive cell for a lower electronic or magnetic state. Its Fermi surface is in r²SCAN, PBEsol, LAK (the meta-GGA of Lebeda, Aschebrock and Kümmel), HSE06 and r²SCAN with spin–orbit coupling, all from that structure and any moments, with no further search. Spin–orbit coupling is left out unless it's named. The interpolated bands were cut into sheets at a row of energies, for a thermal mean at 295 K, and Chambers's formula was summed over the electrons' semiclassical orbits on them, without magnetic breakdown. Except in any section on phonons, the scattering isn't calculated. Every state is assumed to have either the same mean free path λ or the same relaxation time, whose size then cancels from the weak-field Hall coefficient.", "definitions": "The Hall tensor R is that of E = (R B) × J, and is negative for electrons. Its mean is a third of its trace. The Hall density is 1/|eR|, from that mean, and counts the carriers only for a single round pocket. ρλ is the resistivity times an equal path, and its mean is that of the mean conductivity. The Hall mobility is the size of the mean R over the mean resistivity, so in an anisotropic metal it mixes directions. It's left out where the anisotropy is extreme, or puts it above the mobility for every choice of axes. The ballistic conductance is per area of the named plane. x lies along a, y in the plane of a and b, and z at right angles to both.", "tests": "Our tests, as shares of a Hall tensor's largest component (or of 0.5e-10 m³/C, if that is more), for assumed scattering: in the main method, finer meshes and sheets moved about 4,000 metals' tensors at 0 K by a median 0.3%, about one in 100 by over 10%, and the worst by 56%. Our own sum over the triangles stands in for the orbits where the usual sheets failed, where ρλ differs over tenfold between directions, or where the tensors at 0 and 295 K lie very far apart. In PBEsol, VASP with BoltzTraP2 repeated 131 cells of up to 8 atoms within a median 2.5% for equal paths and 5% for equal times, though a tenth were over about 20% off, and the worst 73%. The finer settings moved the mean transverse magnetoresistance at 100 T nm by a median 0.3% of itself and up to 20%, where it's over 0.001%. HSE06's k-mesh is twice as coarse as the others', and neither it nor the phonons' meshes were tested.", "lab_check": "Our Hall coefficients missed their lab check, which was fixed beforehand for equal paths. In 15 nonmagnetic compounds at room temperature, two of them silicides and none an aluminide, the main method's differed from the measured ones by a median 59%, with one sign wrong, and 5 of 14 elements' signs were wrong too. For equal times the compounds' differed by 57%, with no sign wrong. With the phonons' own scattering they differed by 39%, with no sign wrong, in the 14 that gave a value. Most of the measurements are of films or were read off figures, and three doubtful ones were left out. Other studies of three of our worst misses, which we looked for only afterwards, differ from those used by up to tenfold and lie nearer to ours, so these figures may overstate our errors up to twofold.", "series": ["Crystals in C2/m with 2+2 Bi, 4 S and 2+2+2 X in the primitive cell: Hall coefficients"], "doubts": ["Some of these results are doubtful; see the notes after them."], "with_the_phonons'_scattering": "Its phonons weren't calculated, so its stability is unchecked too.", "Hall_coefficient_at_295_K_for_assumed_scattering_1e-10_m3_C": {"r²SCAN": {"equal_mean_free_paths": {"xx": 4.09, "xz": 0.457, "yy": 4.58, "zx": -0.238, "zz": -4.58, "mean": 1.36}, "equal_relaxation_times": {"xx": 7.41, "xz": 1.16, "yy": 8.66, "zx": -0.089, "zz": -3.39, "mean": 4.23}}, "PBEsol": {"equal_mean_free_paths": {"xx": 2.5, "xz": 0.377, "yy": 3.66, "zx": -0.225, "zz": -5.48, "mean": 0.226}, "equal_relaxation_times": {"xx": 7.06, "xz": 1.13, "yy": 9.08, "zx": -0.07, "zz": -3.19, "mean": 4.32}}, "LAK": {"equal_mean_free_paths": {"xx": 4.67, "xz": 0.592, "yy": 4.78, "zx": -0.177, "zz": -4.23, "mean": 1.74}, "equal_relaxation_times": {"xx": 7.45, "xz": 1.19, "yy": 8.21, "zx": -0.066, "zz": -3.53, "mean": 4.04}}, "HSE06": {"equal_mean_free_paths": {"xx": 3.7, "xz": 0.792, "yy": 5.48, "zx": -0.068, "zz": -3.86, "mean": 1.77}, "equal_relaxation_times": {"xx": 6.82, "xz": 1.22, "yy": 8.45, "zx": -0.064, "zz": -3.26, "mean": 4.0}}, "r²SCAN with spin–orbit coupling": {"equal_mean_free_paths": {"xx": -3.03, "xz": -2.03, "yy": 5.02, "zx": -0.841, "zz": -8.11, "mean": -2.04}, "equal_relaxation_times": {"xx": 0.741, "xz": -1.41, "yy": 8.3, "zx": -0.607, "zz": -6.2, "mean": 0.945}}}, "its_mean_for_equal_paths": {"sign": "The methods disagree on its sign.", "range_across_methods_1e-10_m3_C": 3.81, "as_percent_of_their_mean_size": 270.0, "equal_times_give_the_opposite_sign_in": ["r²SCAN with spin–orbit coupling"]}, "from_that_mean": {"r²SCAN": {"sign": "as of holes", "Hall_density_1e22_per_cm3": 4.57, "Hall_density_per_atom": 0.975, "Hall_mobility_for_each_nm_of_path_cm2_V_s": 0.555}, "LAK": {"sign": "as of holes", "Hall_density_1e22_per_cm3": 3.58, "Hall_density_per_atom": 0.764, "Hall_mobility_for_each_nm_of_path_cm2_V_s": 0.708}, "HSE06": {"sign": "as of holes", "Hall_density_1e22_per_cm3": 3.52, "Hall_density_per_atom": 0.749, "Hall_mobility_for_each_nm_of_path_cm2_V_s": 0.721}}, "by_band_in_r²SCAN_for_equal_paths": {"about": "The bands near the Fermi level, upwards in energy, but for those with next to no part. Two that a screw axis sticks together on a face of the zone count as one.", "bands": [{"percent_of_the_conductivity": 9.8, "part_of_the_mean_Hall_coefficient_1e-10_m3_C": 2.13}, {"percent_of_the_conductivity": 38.9, "part_of_the_mean_Hall_coefficient_1e-10_m3_C": 5.0}, {"percent_of_the_conductivity": 50.4, "part_of_the_mean_Hall_coefficient_1e-10_m3_C": -5.09}, {"percent_of_the_conductivity": 0.8, "part_of_the_mean_Hall_coefficient_1e-10_m3_C": -0.68}]}, "magnetoresistance": {"about": "The rise of the resistivity in a field, in % and to no finer than 0.001, for equal paths. It depends only on the field times the path. A mean is over fields and currents along x, y and z. These values have no lab check.", "transverse_mean": {"r²SCAN": {"100 T nm": 1.6, "1000 T nm": 48.0}, "PBEsol": {"100 T nm": 1.7, "1000 T nm": 49.0}, "LAK": {"100 T nm": 1.6, "1000 T nm": 47.0}, "HSE06": {"100 T nm": 1.6, "1000 T nm": 47.0}, "r²SCAN with spin–orbit coupling": {"100 T nm": 1.1, "1000 T nm": 45.0}}, "longitudinal_mean": {"r²SCAN": {"100 T nm": 0.79, "1000 T nm": 16.0}, "PBEsol": {"100 T nm": 0.8, "1000 T nm": 16.0}, "LAK": {"100 T nm": 0.78, "1000 T nm": 16.0}, "HSE06": {"100 T nm": 0.79, "1000 T nm": 15.0}, "r²SCAN with spin–orbit coupling": {"100 T nm": 0.6, "1000 T nm": 14.0}}, "in_r²SCAN_at_100_T_nm": {"field along x": {"current along x": 0.61, "current along y": 0.74, "current along z": 1.2}, "field along y": {"current along x": 1.4, "current along y": 0.66, "current along z": 1.9}, "field along z": {"current along x": 2.4, "current along y": 1.9, "current along z": 1.1}}}, "Fermi_surface": {"r²SCAN": {"rho_lambda_1e-16_ohm_m2": {"xx": 18.9, "xz": 2.07, "yy": 23.2, "zx": 2.07, "zz": 39.1, "mean": 24.6}, "mean_speed_1e5_m_s": 6.45, "ballistic_conductance_1e15_S_m2": {"(001)": 0.219, "(100)": 0.292, "(010)": 0.306, "(110)": 0.309, "(101)": 0.23, "(011)": 0.266, "(111)": 0.253}}, "PBEsol": {"rho_lambda_1e-16_ohm_m2": {"xx": 19.2, "xz": 1.94, "yy": 23.2, "zx": 1.94, "zz": 37.1, "mean": 24.5}, "mean_speed_1e5_m_s": 6.02, "ballistic_conductance_1e15_S_m2": {"(001)": 0.227, "(100)": 0.293, "(010)": 0.308, "(110)": 0.31, "(101)": 0.238, "(011)": 0.27, "(111)": 0.258}}, "LAK": {"rho_lambda_1e-16_ohm_m2": {"xx": 18.9, "xz": 2.05, "yy": 23.0, "zx": 2.05, "zz": 39.7, "mean": 24.6}, "mean_speed_1e5_m_s": 6.53, "ballistic_conductance_1e15_S_m2": {"(001)": 0.217, "(100)": 0.291, "(010)": 0.308, "(110)": 0.31, "(101)": 0.228, "(011)": 0.265, "(111)": 0.252}}, "HSE06": {"rho_lambda_1e-16_ohm_m2": {"xx": 19.1, "xz": 2.36, "yy": 22.7, "zx": 2.36, "zz": 40.2, "mean": 24.6}, "mean_speed_1e5_m_s": 7.78, "ballistic_conductance_1e15_S_m2": {"(001)": 0.215, "(100)": 0.289, "(010)": 0.312, "(110)": 0.309, "(101)": 0.225, "(011)": 0.265, "(111)": 0.251}}, "r²SCAN with spin–orbit coupling": {"rho_lambda_1e-16_ohm_m2": {"xx": 21.0, "xz": -1.06, "yy": 29.8, "zx": -1.06, "zz": 44.2, "mean": 28.9}, "mean_speed_1e5_m_s": 4.84, "ballistic_conductance_1e15_S_m2": {"(001)": 0.186, "(100)": 0.272, "(010)": 0.245, "(110)": 0.27, "(101)": 0.212, "(011)": 0.223, "(111)": 0.227}}}, "at_0_K": {"Hall_coefficient_1e-10_m3_C": {"r²SCAN": {"equal_mean_free_paths": {"xx": 4.05, "xz": 0.157, "yy": 5.12, "zx": -0.373, "zz": -3.68, "mean": 1.83}, "equal_relaxation_times": {"xx": 7.44, "xz": 1.17, "yy": 8.85, "zx": -0.106, "zz": -3.36, "mean": 4.31}}}, "largest_change_of_a_component_with_finer_meshes_and_sheets_in_r²SCAN": {"equal_mean_free_paths": {"1e-10_m3_C": 0.009, "percent_of_the_largest_component": 0.2}, "equal_relaxation_times": {"1e-10_m3_C": 0.017, "percent_of_the_largest_component": 0.2}}}, "copper_calculated_likewise": {"Hall_coefficient_at_295_K_1e-10_m3_C": {"with_the_phonons'_scattering": {"r²SCAN": -0.399, "PBEsol": -0.389, "RPBE": -0.477}, "equal_mean_free_paths": {"r²SCAN": -0.357, "PBEsol": -0.358, "LAK": -0.35, "HSE06": -0.375}, "equal_relaxation_times": {"r²SCAN": -0.452, "PBEsol": -0.453, "LAK": -0.444, "HSE06": -0.472}}, "transverse_magnetoresistance_at_100_T_nm_percent": {"r²SCAN": 0.027, "PBEsol": 0.027, "LAK": 0.027, "HSE06": 0.028}}, "structure_in_r²SCAN": {"conventional_cell": {"lengths_A": [11.9113, 8.3931, 8.3363], "angles_deg": [90.0, 134.28, 90.0]}, "primitive_vectors_A": [[5.9556, -4.1966, 0.0], [5.9556, 4.1966, 0.0], [-5.8202, 0.0, 5.9681]], "fractional_sites": [["Pd", 0.0, 0.5, 0.0], ["Pd", 0.5, 0.0, 0.0], ["Pd", 0.7769, 0.2231, 0.0], ["Pd", 0.2231, 0.7769, 0.0], ["Pd", 0.4727, 0.4727, 0.6949], ["Pd", 0.5273, 0.5273, 0.3051], ["Bi", 0.2472, 0.2472, 0.2364], ["Bi", 0.7528, 0.7528, 0.7636], ["Bi", 0.28, 0.28, 0.7833], ["Bi", 0.72, 0.72, 0.2167], ["S", 0.802, 0.2437, 0.3035], ["S", 0.7563, 0.198, 0.6965], ["S", 0.198, 0.7563, 0.6965], ["S", 0.2437, 0.802, 0.3035]]}, "notes_on_the_results": {"doubts": ["In HSE06 the program warned of a possible lower state, with a gap or unpaired spins, though true metals can get that warning too. None was searched for.", "In r²SCAN its bands' parts of the mean Hall coefficient for equal paths nearly cancel, so unequal scattering could change even its sign.", "In r²SCAN its ρλ differs 2.1-fold between directions, so a polycrystal's Hall coefficient can lie far from this mean."]}, "run_times": ["r²SCAN relaxation of the crystal, with a search for lower electronic states, in our DFT code (14 atoms): 335 s on 32 vCPUs (AMD EPYC).", "r²SCAN Fermi sheets at 295 K, with their orbits in a magnetic field, in our DFT code (14 atoms): 242 s on 16 vCPUs (Intel Xeon).", "r²SCAN Fermi sheets at 0 K, with their orbits in a magnetic field, in our DFT code, 2 runs (14 atoms): 53 to 320 s each on 16 vCPUs (AMD EPYC, Intel Xeon).", "PBEsol Fermi sheets at 295 K, with their orbits in a magnetic field, in our DFT code (14 atoms): 220 s on 16 vCPUs (Intel Xeon).", "LAK Fermi sheets at 295 K, with their orbits in a magnetic field, in our DFT code (14 atoms): 294 s on 16 vCPUs (Intel Xeon).", "HSE06 Fermi sheets at 295 K, with their orbits in a magnetic field, in our DFT code (14 atoms): 280 s on 16 vCPUs (AMD EPYC).", "r²SCAN with spin–orbit coupling Fermi sheets at 295 K, with their orbits in a magnetic field, in our DFT code (14 atoms): 275 s on 16 vCPUs (AMD EPYC)."]}